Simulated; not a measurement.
{"capacitor": "A film of polar (Pca2₁) Hf₀.₅Zr₀.₅O₂ (001), 8 cation planes thick, at the polar bulk's lattice, on Ti-ended TiN(111) and under Pt(110)", "model": "It's a periodic stack at 0 K, which starts as one domain with abrupt, coherent interfaces, though the search may move their outermost anions. The two electrodes' slabs touch across the cell's boundary, which shorts the capacitor. The cell's area is 79.2 Å², each plane has 6 of the film's cations, and the electrodes are strained onto it. The alloy is one ordered arrangement, with the same composition in every layer, so its gap can differ from a random alloy's. Unless a change is named, the film starts stoichiometric, with each face ending in half of a plane of O, one for each outermost cation. Polarisation is counted from the cubic fluorite's, with every O kept between its two planes of cations.", "method": "Plane-wave PAW DFT in VASP 6.6.1 at 520 eV, with 2 irreducible k-points, Gaussian smearing of 0.15 eV and no spin. For each face the learned potential PET-MAD proposed structures, from a basin-hopping search of the registry and the outermost atoms' places, at one orientation of the electrode. Where it found several low ones, they were ranked by three DFT steps each, in a film of 6 cation planes whose middle was held as in the bulk. PET-MAD alone chose the two electrodes' registry on each other. The whole stack's atoms and its third cell vector were then relaxed in r²SCAN+rVV10, with PET-MAD proposing the steps. Every other method is a single point on that structure. A barrier is the distance from the Fermi level to the film's band edge, extrapolated to its outermost cations along the straight line of the electrostatic potential at its middle's atoms, whose slope is the field. In a polar (001) fluorite that line is fitted with a tail from each face, which falls to 31% a plane, so its field is the one that the middle would have without the faces' distortions. r²SCAN+rVV10's edges are those of a crystal that repeats the film's middle, on a Γ-centred mesh and without spin–orbit coupling. Each other method's edges are those, moved by its difference from r²SCAN+rVV10 in the bulk. r²SCAN+rVV10, PBEsol, LDA and RPBE, whose gaps are too small, are each self-consistent in the whole stack, as is TASK, whose gap is wider. The values with HSE06's edges keep r²SCAN+rVV10's potential and Fermi level in the stack. The polarisation is the Berry phase of the crystal that repeats the middle, and the displacement field adds the electrons' response to the film's field, by PBEsol's optical permittivity. A layer's offset is null where it lacks a fifth or more of the bulk's anions. A contact is a pair within 1.2 times the sum of its covalent radii, and isn't a bond where anions lie between two metals.", "known_errors": "These ideal interfaces miss our marks against measured ones, which are rough, oxidised and full of defects. Our 52 barriers with HSE06's edges are a mean of 0.6 eV (28%) off, counting three that we couldn't calculate as wholly wrong, and their changes between electrodes 0.47 eV (94%), with 71% of signs right. In GaN the Fermi level always came out too near the valence band, by up to 1.2 eV. In our own tests, HSE06 in the whole stack differed from its edges alone by a mean of 0.15 eV, and by up to 0.7 (25%). An electrode twice as thick moved two stacks' barriers by up to 0.07 eV (3%), and Quantum ESPRESSO matched VASP's PBEsol barriers to a mean of 0.01 eV (under 1%). The barriers' changes on switching also miss our mark. Eight are a mean of 0.7 eV (130%) from measured ones, which is worse than guessing no change. SrRuO₃'s screening length on BaTiO₃ is 2.1 and 3.4 times two measured ones. An electrode twice as thick moved two stacks' changes by 0.05 eV (14 and 10%). The four built-in voltages that we checked against measurements were a mean of 1.3 V (about 190%) off, and two had the wrong sign. These energies have no measured values to be checked against. Faces of nearly the same energy can have very different barriers, and the search can miss a lower one. Between HfO₂, Hf₀.₅Zr₀.₅O₂ and ZrO₂ on one electrode, beyond the usual shift between those films, 30% of the barriers differed by over 0.25 eV (14% of their mean), and the worst by 2.5 eV, which can reverse the change on switching. So such a difference may come from the face that was found, and not from the film or electrode.", "numerical_checks": {"polarised_upwards": "The relaxation took 10 DFT points, and left a largest force of 0.044 eV/Å. With the faces' tails fitted, r²SCAN+rVV10's voltage across the film, as the top's barrier less the bottom's, is 2.24 V, where a plain line gives 1.76. A single point with spin ended with moments of up to 0.32 µB, on Ti, and an energy 0.049 eV a cell lower. A finer k-mesh moves PBEsol's barriers by up to 0.008 eV (0.2% of its gap), and the voltage across the film from 2.123 to 2.129 V (by 0%). Spin moves r²SCAN+rVV10's barriers by up to 0.021 eV (0.5% of its gap), and the voltage across the film from 2.240 to 2.220 V (by 1%).", "polarised_downwards": "The relaxation took 31 DFT points, and left a largest force of 0.012 eV/Å. With the faces' tails fitted, r²SCAN+rVV10's voltage across the film, as the top's barrier less the bottom's, is 1.86 V, where a plain line gives 1.85. A single point with spin, repeated with a tighter tolerance as it hadn't settled, ended with moments of up to 0.28 µB, on Ti, and an energy 0.047 eV a cell lower. A finer k-mesh moves PBEsol's barriers by up to 0.009 eV (0.2% of its gap), and the voltage across the film from 1.684 to 1.671 V (by 1%). Spin moves r²SCAN+rVV10's barriers by up to 0.010 eV (0.2% of its gap), and the voltage across the film from 1.862 to 1.867 V (by 0%)."}, "doubts": ["Some of these results are doubtful; see the notes after them."], "the_film's_bulk": {"lattice": "stress-free", "atoms_in_its_cell": 12, "that_cell's_r²SCAN+rVV10_edges_A": [5.245, 5.035, 5.057], "angles_deg": [90.0, 90.0, 90.0], "gaps_eV": {"r²SCAN+rVV10": 4.59, "PBEsol": 4.03, "LDA": 3.97, "RPBE": 4.14, "TASK": 5.33, "HSE06": 5.75}, "the_polar_phase's_r²SCAN+rVV10_polarisation_across_the_film_uC_per_cm2": 54.7, "its_PBEsol_optical_permittivity": 5.22}, "the_bottom_electrode": {"crystal": "rock-salt TiN", "face": "Ti-ended TiN(111)", "r²SCAN+rVV10_bulk_a_b_c_A": [4.222, 4.222, 4.222], "principal_strains_to_fit_the_film_percent": [1.4, 1.2], "atomic_planes": 7, "atoms_in_its_first_plane": {"Ti": 10}}, "the_top_electrode": {"crystal": "fcc Pt", "face": "Pt(110)", "r²SCAN+rVV10_bulk_a_b_c_A": [3.935, 3.935, 3.935], "principal_strains_to_fit_the_film_percent": [-4.0, -5.7], "atomic_planes": 7, "atoms_in_its_first_plane": {"Pt": 8}}, "on_switching": {"about": "Each polarity has its own lowest interfaces, so these include any change in their bonding or registry, which a real electrode may not follow. The effective screening length is ε₀ times the barrier's change over the displacement field's, and is negative where that bonding outweighs the imperfect screening.", "the_bottom_electrode": {"electron_barrier_with_the_polarisation_pointing_away_less_towards_it_eV": {"r²SCAN+rVV10": 0.79, "PBEsol": 0.69, "LDA": 0.67, "RPBE": 0.71, "TASK": 0.91, "the_methods_agree_in_sign": "yes", "PBEsol_on_a_finer_k-mesh": 0.68, "r²SCAN+rVV10_with_spin": 0.82}, "r²SCAN+rVV10_effective_screening_length_A": 0.064}, "the_top_electrode": {"electron_barrier_with_the_polarisation_pointing_away_less_towards_it_eV": {"r²SCAN+rVV10": -1.17, "PBEsol": -1.13, "LDA": -1.13, "RPBE": -1.13, "TASK": -1.26, "the_methods_agree_in_sign": "yes", "PBEsol_on_a_finer_k-mesh": -1.13, "r²SCAN+rVV10_with_spin": -1.18}, "r²SCAN+rVV10_effective_screening_length_A": -0.095}, "built-in_voltage_as_the_top's_electron_barrier_less_the_bottom's_interpolated_to_no_displacement_field_V": {"r²SCAN+rVV10": 1.96, "PBEsol": 1.8, "LDA": 1.76, "RPBE": 1.82, "TASK": 2.19, "the_methods_agree_in_sign": "yes"}, "mean_of_the_two_electron_barriers_upwards_less_downwards_eV": {"r²SCAN+rVV10": 0.98, "PBEsol": 0.91, "LDA": 0.9, "RPBE": 0.92, "TASK": 1.08, "the_methods_agree_in_sign": "yes"}, "energy_polarised_upwards_less_downwards_J_per_m2": {"r²SCAN+rVV10": -2.15, "PBEsol": -1.87, "LDA": -1.87, "RPBE": -1.77, "the_methods_agree_in_sign": "yes", "PBEsol_on_a_finer_k-mesh": -1.88, "r²SCAN+rVV10_with_spin": -2.15}, "r²SCAN+rVV10_voltage_on_the_top_electrode_that_would_make_both_equally_stable_to_first_order_V": 1.97}, "polarised_upwards": {"outcome": "It stays polar, with 136% of the bulk's polarisation across its middle.", "between_the_outermost_cation_planes_A": 17.35, "barriers_at_the_bottom_and_top_eV": {"HSE06's edges on r²SCAN+rVV10's line-up": {"for_electrons": [1.71, 3.95], "for_holes": [4.15, 1.91]}, "r²SCAN+rVV10": {"for_electrons": [1.28, 3.52], "for_holes": [3.41, 1.17]}, "PBEsol": {"for_electrons": [1.07, 3.19], "for_holes": [3.06, 0.94]}, "LDA": {"for_electrons": [1.03, 3.12], "for_holes": [3.04, 0.96]}, "RPBE": {"for_electrons": [1.13, 3.25], "for_holes": [3.12, 0.99]}, "TASK": {"for_electrons": [1.57, 4.02], "for_holes": [3.86, 1.41]}, "PBEsol_on_a_finer_k-mesh": {"for_electrons": [1.06, 3.19], "for_holes": [3.07, 0.94]}, "r²SCAN+rVV10_with_spin": {"for_electrons": [1.31, 3.52], "for_holes": [3.39, 1.17]}}, "upward_field_in_the_film_MV_per_cm": {"r²SCAN+rVV10": 12.9, "PBEsol": 12.2, "LDA": 12.0, "RPBE": 12.3, "TASK": 14.1}, "r²SCAN+rVV10_in_the_middle": {"upward_polarisation_of_its_structure_at_no_field_uC_per_cm2": 74.5, "upward_displacement_field_uC_per_cm2": 80.5, "strain_across_the_film_percent": -1.0}, "r²SCAN+rVV10_cation_planes_from_the_bottom": {"height_A": [0.0, 2.49, 5.0, 7.52, 10.02, 12.52, 14.98, 17.35], "cations'_offset_above_their_layer's_anions_A": [null, 0.37, 0.38, 0.38, 0.39, 0.4, 0.42, null], "that_offset_in_the_bulk_A": [0.29, 0.29, 0.29, 0.29, 0.29, 0.29, 0.29, 0.29], "states_at_the_Fermi_level_per_eV_and_cation": [0.14, 0.0049, 0.00037, 3.3e-05, 2e-05, 0.00031, 0.0035, 0.038], "nearest_phase_of_each_pair_of_neighbouring_layers": ["polar upwards", "polar upwards", "polar upwards", "polar upwards", "polar upwards", "polar upwards, but distorted", "polar upwards, but distorted"], "cations'_mean_Bader_charge_e": [2.29, 2.66, 2.66, 2.66, 2.67, 2.67, 2.66, 2.49]}, "r²SCAN+rVV10_interfaces": {"bottom": {"outermost_cations_to_the_electrode's_first_plane_A": 2.83, "that_plane's_buckling_A": 0.14, "outermost_non-metals'_heights_beyond_those_cations_A": {"O": [1.47, 1.51, 1.58, 1.61, 1.73, 1.74]}, "contacts_from_the_film_to_the_electrode": [{"pair": "O–Ti", "per_nm2": 22.7, "shortest_and_mean_A": [2.06, 2.14]}, {"pair": "Zr–Ti", "per_nm2": 12.6, "shortest_and_mean_A": [2.99, 3.47]}, {"pair": "Hf–Ti", "per_nm2": 13.9, "shortest_and_mean_A": [3.0, 3.5]}], "Bader_charge_of_the_electrode's_nearer_half_e_per_nm2": 6.3, "outermost_non-metals'_mean_Bader_charges_e": {"O": -1.4}, "search": "PET-MAD relaxed 192 structures, and DFT tried 4. In J/m² over the chosen one they had 0.05, 0.00, 0.08, 0.08 in r²SCAN+rVV10, roughly, and -0.01, 0.00, 0.02, 0.09 on PET-MAD."}, "top": {"outermost_cations_to_the_electrode's_first_plane_A": 2.25, "that_plane's_buckling_A": 0.57, "outermost_non-metals'_heights_beyond_those_cations_A": {"O": [-0.16, -0.11, 0.04, 0.06, 0.38, 0.4]}, "contacts_from_the_film_to_the_electrode": [{"pair": "O–Pt", "per_nm2": 5.0, "shortest_and_mean_A": [2.15, 2.19]}, {"pair": "Zr–Pt", "per_nm2": 12.6, "shortest_and_mean_A": [2.63, 3.1]}, {"pair": "Hf–Pt", "per_nm2": 11.4, "shortest_and_mean_A": [2.64, 3.05]}], "the_film_is_reconstructed_here": "Its atoms under the outermost cations lie up to 0.7 Å from the bulk's sites.", "Bader_charge_of_the_electrode's_nearer_half_e_per_nm2": -2.92, "outermost_non-metals'_mean_Bader_charges_e": {"O": -1.23}, "search": "PET-MAD relaxed 192 structures, and DFT tried 4. In J/m² over the chosen one they had 0.00, 0.10, 0.07, 0.05 in r²SCAN+rVV10, roughly, and 0.00, 0.02, 0.02, 0.09 on PET-MAD."}}, "r²SCAN+rVV10_structure": {"formula": "O96Hf24Zr24Pt56Ti40N30", "cell_A": [[5.245, 0.0, 0.0], [0.005, 15.105, 0.0], [0.077, -7.234, 40.752]], "only_these_atoms_are_printed": "those from 0.7 Å inside the outermost cations' planes to 3.7 Å outside", "atoms_x_y_z_A": "Ti 3.40 11.94 -2.90; Ti 0.80 10.43 -2.89; Ti 0.71 13.47 -2.87; Ti 0.77 4.44 -2.85; Ti 3.41 2.84 -2.84; Ti 0.67 1.37 -2.82; Ti 3.28 14.97 -2.82; Ti 3.33 8.95 -2.81; Ti 3.38 5.91 -2.77; Ti 0.76 7.41 -2.76; O 1.71 11.99 -1.74; O 4.33 10.49 -1.73; O 4.22 1.28 -1.61; O 1.43 14.92 -1.58; O 4.12 13.52 -1.51; O 1.45 9.01 -1.47; Hf 5.11 15.01 -0.06; Zr 2.51 7.58 -0.03; Hf 5.18 4.99 -0.02; Zr 2.56 2.46 -0.01; Hf 5.20 9.96 0.06; Zr 2.57 12.59 0.07; O 3.44 5.89 0.53; O 0.80 1.55 0.61; O 0.81 6.65 0.63; O 4.75 10.65 17.19; O 2.16 1.84 17.24; Hf 0.22 12.51 17.25; Zr 2.83 15.07 17.28; Hf 0.24 7.45 17.35; Hf 0.29 2.54 17.37; Zr 2.85 5.00 17.37; O 4.77 0.68 17.39; O 2.14 11.77 17.41; Zr 2.91 9.91 17.47; O 2.16 6.87 17.72; O 4.78 5.60 17.75; Pt 5.11 14.82 19.29; Pt 2.23 12.69 19.36; Pt 4.74 4.14 19.43; Pt 2.10 8.25 19.48; Pt 4.70 8.19 19.76; Pt 2.09 4.25 19.77; Pt 4.84 12.11 19.82; Pt 2.43 0.36 19.86; Pt 0.77 2.22 20.86; Pt 3.36 10.19 20.88; Pt 0.80 6.22 21.02; Pt 3.43 6.21 21.03; Pt 0.79 10.08 21.05"}}, "polarised_downwards": {"outcome": "It stays polar, with 61% of the bulk's polarisation across its middle, though at a face it became distorted.", "between_the_outermost_cation_planes_A": 17.54, "barriers_at_the_bottom_and_top_eV": {"HSE06's edges on r²SCAN+rVV10's line-up": {"for_electrons": [0.91, 2.78], "for_holes": [4.8, 2.94]}, "r²SCAN+rVV10": {"for_electrons": [0.49, 2.35], "for_holes": [4.07, 2.21]}, "PBEsol": {"for_electrons": [0.38, 2.06], "for_holes": [3.61, 1.93]}, "LDA": {"for_electrons": [0.36, 2.0], "for_holes": [3.58, 1.94]}, "RPBE": {"for_electrons": [0.42, 2.12], "for_holes": [3.69, 1.98]}, "TASK": {"for_electrons": [0.66, 2.76], "for_holes": [4.63, 2.53]}, "PBEsol_on_a_finer_k-mesh": {"for_electrons": [0.38, 2.05], "for_holes": [3.61, 1.94]}, "r²SCAN+rVV10_with_spin": {"for_electrons": [0.48, 2.35], "for_holes": [4.08, 2.21]}}, "upward_field_in_the_film_MV_per_cm": {"r²SCAN+rVV10": 10.6, "PBEsol": 9.6, "LDA": 9.3, "RPBE": 9.7, "TASK": 12.0}, "r²SCAN+rVV10_in_the_middle": {"upward_polarisation_of_its_structure_at_no_field_uC_per_cm2": -33.3, "upward_displacement_field_uC_per_cm2": -28.4, "strain_across_the_film_percent": 0.6}, "r²SCAN+rVV10_cation_planes_from_the_bottom": {"height_A": [0.0, 2.32, 4.84, 7.38, 9.93, 12.46, 15.03, 17.54], "cations'_offset_above_their_layer's_anions_A": [null, -0.12, -0.19, -0.19, -0.19, -0.19, -0.17, null], "that_offset_in_the_bulk_A": [-0.29, -0.29, -0.29, -0.29, -0.29, -0.29, -0.29, -0.29], "states_at_the_Fermi_level_per_eV_and_cation": [0.27, 0.03, 0.0047, 0.00022, 3.3e-05, 0.00022, 0.0032, 0.041], "nearest_phase_of_each_pair_of_neighbouring_layers": ["distorted", "polar downwards, but distorted", "polar downwards", "polar downwards", "polar downwards", "polar downwards", "polar downwards"], "cations'_mean_Bader_charge_e": [2.01, 2.55, 2.65, 2.67, 2.67, 2.67, 2.67, 2.58]}, "r²SCAN+rVV10_interfaces": {"bottom": {"outermost_cations_to_the_electrode's_first_plane_A": 2.66, "that_plane's_buckling_A": 0.16, "outermost_non-metals'_heights_beyond_those_cations_A": {"O": [1.29, 1.3, 1.31, 1.33, 1.5, 1.58]}, "contacts_from_the_film_to_the_electrode": [{"pair": "O–Ti", "per_nm2": 22.7, "shortest_and_mean_A": [2.08, 2.18]}, {"pair": "Hf–Ti", "per_nm2": 11.4, "shortest_and_mean_A": [2.88, 3.21]}, {"pair": "Zr–Ti", "per_nm2": 13.9, "shortest_and_mean_A": [2.93, 3.4]}], "the_film_is_reconstructed_here": "Its atoms under the outermost cations lie up to 0.9 Å from the bulk's sites.", "Bader_charge_of_the_electrode's_nearer_half_e_per_nm2": 5.94, "outermost_non-metals'_mean_Bader_charges_e": {"O": -1.42}, "search": "PET-MAD relaxed 192 structures, and DFT tried 4. In J/m² over the chosen one they had 0.00, 0.08, 0.08, 0.11 in r²SCAN+rVV10, roughly, and 0.00, 0.01, 0.04, 0.08 on PET-MAD."}, "top": {"outermost_cations_to_the_electrode's_first_plane_A": 2.7, "that_plane's_buckling_A": 0.79, "outermost_non-metals'_heights_beyond_those_cations_A": {"O": [0.96, 1.04, 1.12, 1.15, 1.16, 1.17]}, "contacts_from_the_film_to_the_electrode": [{"pair": "O–Pt", "per_nm2": 8.8, "shortest_and_mean_A": [1.98, 2.07]}, {"pair": "Hf–Pt", "per_nm2": 7.6, "shortest_and_mean_A": [2.75, 3.25]}, {"pair": "Zr–Pt", "per_nm2": 8.8, "shortest_and_mean_A": [2.86, 3.23]}], "Bader_charge_of_the_electrode's_nearer_half_e_per_nm2": 0.29, "outermost_non-metals'_mean_Bader_charges_e": {"O": -1.12}, "search": "PET-MAD relaxed 192 structures, and DFT tried 4. In J/m² over the chosen one they had 0.00, 0.11, 0.13, 0.21 in r²SCAN+rVV10, roughly, and 0.00, 0.02, 0.06, 0.11 on PET-MAD."}}, "r²SCAN+rVV10_structure": {"formula": "O96Hf24Zr24Ti40N30Pt56", "cell_A": [[5.245, 0.0, 0.0], [0.005, 15.105, 0.0], [-0.627, 2.42, 41.148]], "only_these_atoms_are_printed": "those from 0.7 Å inside the outermost cations' planes to 3.7 Å outside", "atoms_x_y_z_A": "Ti 3.59 14.98 -2.76; Ti 0.94 1.39 -2.73; Ti 0.95 13.45 -2.69; Ti 3.49 2.89 -2.68; Ti 0.97 7.43 -2.67; Ti 3.61 5.85 -2.66; Ti 0.88 4.42 -2.63; Ti 3.44 11.94 -2.61; Ti 3.57 8.89 -2.61; Ti 0.92 10.44 -2.59; O 1.83 14.98 -1.58; O 4.42 1.38 -1.50; O 4.30 13.61 -1.33; O 1.73 2.96 -1.31; O 1.70 11.94 -1.30; O 4.38 4.21 -1.29; Zr 2.59 4.82 -0.12; Hf 0.04 2.58 -0.03; Hf 5.23 12.29 -0.02; Zr 2.55 9.93 -0.02; Hf 5.18 7.52 0.01; Zr 2.89 14.85 0.18; Hf 0.07 15.08 17.46; Hf 5.22 10.09 17.48; Zr 2.61 7.17 17.53; Hf 0.02 4.94 17.56; Zr 2.67 2.22 17.58; Zr 2.60 12.28 17.61; O 1.71 0.69 18.50; O 4.17 6.28 18.58; O 1.44 10.99 18.65; O 4.06 11.22 18.68; O 1.54 5.84 18.69; O 4.32 1.42 18.71; Pt 4.47 3.24 19.89; Pt 1.84 14.40 19.95; Pt 4.44 14.80 20.06; Pt 1.83 3.29 20.09; Pt 1.56 7.15 20.28; Pt 4.19 7.28 20.30; Pt 1.53 10.87 20.68; Pt 4.15 10.86 20.68"}}, "notes_on_the_results": {"doubts": ["The top electrode is strained by up to 5.7%.", "With the film polarised upwards, the top electrode's plane 1, counted from the film, rearranged, with atoms 0.5 Å (rms) from its crystal's sites."]}, "run_times": ["r²SCAN+rVV10 relaxation of the film's bulk crystal in VASP (12 atoms): 974 s on 32 vCPUs (AMD EPYC).", "r²SCAN+rVV10, PBEsol, LDA, RPBE, TASK band edges of the film's bulk crystal in VASP (12 atoms): 110 s on 32 vCPUs (AMD EPYC).", "HSE06 band edges of the film's bulk crystal in VASP (12 atoms): 2,856 s on 32 vCPUs (AMD EPYC).", "r²SCAN+rVV10 Berry phases and PBEsol optical permittivity of the film's bulk crystal in VASP (12 atoms): 1,084 s on 32 vCPUs (AMD EPYC).", "r²SCAN+rVV10 relaxation of an electrode's bulk crystal in VASP, 2 runs (4 to 8 atoms): 309 to 752 s each on 16 vCPUs (AMD EPYC).", "search for an interface's structure with the learned potential PET-MAD, 4 runs (128 to 142 atoms): 662 to 835 s each on 32 vCPUs (AMD EPYC, Intel Xeon).", "first relaxation of a capacitor with the learned potential PET-MAD, 16 runs (164 to 270 atoms): 18 to 47 s each on 8 vCPUs (AMD EPYC, Intel Xeon).", "r²SCAN+rVV10 relaxation of a capacitor in VASP, with steps from PET-MAD, 21 runs (164 to 270 atoms): 1,773 to 19,896 s each on 32 vCPUs (AMD EPYC, Intel Xeon).", "search for the contact between two electrodes with the learned potential PET-MAD (126 atoms): 66 s on 32 vCPUs (AMD EPYC).", "r²SCAN+rVV10 single point of a capacitor in VASP, with Bader charges by critic2, 2 runs (270 atoms): 4,139 to 4,372 s each on 32 vCPUs (AMD EPYC, Intel Xeon).", "PBEsol, LDA, RPBE single points of a capacitor in VASP, 2 runs (270 atoms): 4,398 to 5,964 s each on 32 vCPUs (AMD EPYC, Intel Xeon).", "PBEsol single point of a capacitor in VASP, 2 runs (270 atoms): 5,514 to 6,234 s each on 32 vCPUs (AMD EPYC).", "r²SCAN+rVV10 single point of a capacitor with spin in VASP, 2 runs (270 atoms): 11,763 to 14,640 s each on 32 vCPUs (AMD EPYC, Intel Xeon).", "TASK single point of a capacitor in VASP, 2 runs (270 atoms): 3,303 to 5,168 s each on 32 vCPUs (Intel Xeon).", "r²SCAN+rVV10 band edges and Berry phase of a crystal that repeats the film's middle in VASP, 2 runs (12 atoms): 75 to 77 s each on 32 vCPUs (Intel Xeon).", "tighter r²SCAN+rVV10 single point of a capacitor with spin in VASP (270 atoms): 15,663 s on 32 vCPUs (Intel Xeon)."]}